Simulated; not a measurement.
{"formula": "YGaSn", "space_group": "P3m1", "property": "electric field gradients and quadrupole couplings", "method": {"name": "r²SCAN", "program": "dft", "known_error": "In our tests on 74 crystals, 83 quadrupole couplings of various elements lay typically 10% from the measured ones, and within 25% four times in five, though small ones can be far off."}, "notes": ["The gradients are for atoms at rest. Vzz is the tensor's principal value of largest size. A coupling is the size of eQVzz/h, for the isotope's tabulated quadrupole moment Q (Stone, IAEA, INDC(NDS)-0833, 2021).", "Spin–orbit coupling is left out, which can move the gradients at and beside Sn. In our tests it moved some heavy elements' by next to nothing, and Bi's in Bi₂Se₃ by over half."], "caution": "Some of these results are doubtful; see the notes after them.", "structure": {"cell": {"a": 4.332, "c": 4.491}, "sites": [["Y", "1a", 0, 0, 0], ["Ga", "1b", "1/3", "2/3", 0.3404], ["Sn", "1c", "2/3", "1/3", 0.5623]], "relaxed_in": "r²SCAN", "starting_structure": "a calculated one from the Alexandria database"}, "values": {"sites": {"Y": {"Vzz_1e21_V_per_m2": 2.76, "asymmetry": 0.0}, "Ga": {"Vzz_1e21_V_per_m2": 1.66, "asymmetry": 0.0, "Vzz_axis": "along c", "isotope": "69Ga", "quadrupole_coupling_size_MHz": 6.87, "highest_NQR_line_MHz": 3.44}, "Sn": {"Vzz_1e21_V_per_m2": -2.85, "asymmetry": 0.0}}}, "ground_state": {"method": "r²SCAN", "program": "dft", "energy_above_hull_meV_per_atom": 81, "magnetic_order": "none"}, "notes_on_the_results": {"notes": ["By Löwdin's projections, Ga's p orbital along the axis of Vzz holds 0.79 electrons, and the two across it 0.76 each on average. These counts move charge from anions to cations, so they compare only between sites with like neighbours, and to about 0.03 electron. In our tests an imbalance of under 0.2 electron followed the gradient poorly.", "At Y and Sn, a coarser mesh of k-points may change the gradient by up to a quarter, or by 0.04 × 10²¹ V/m² where it is small."]}, "run_times": {"this_property": ["r²SCAN single point with electric field gradients (3 atoms, 16,875 k-points): 33 s on 16 vCPUs (Intel Xeon).", "r²SCAN single point with electric field gradients (3 atoms, 6,174 k-points): 50 s on 4 vCPUs (Intel Xeon).", "r²SCAN single point (3 atoms, 15×15×15 k-mesh): 42 s on 4 vCPUs (Intel Xeon).", "Together these used 15 vCPU-minutes."]}}